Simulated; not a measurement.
{"formula": "WMo3Te4Se4", "space_group": "P3m1", "property": "relaxed structure and formation energy", "method": {"name": "r²SCAN+rVV10", "program": "our DFT code", "known_error": "On layered crystals in our tests, it missed measured formation enthalpies by 0.08 eV per atom and volumes by 1.9% on average. Its competing phases and elements may have used one too. Put on one zero, their energies agreed within 0.13 meV per atom in nine of ten, but about one magnetic run in fifty ended in another state."}, "notes": ["A learned potential took the relaxation's first steps, and DFT finished it. No distortion of lower symmetry was looked for, except any that an order of spins or orbitals brings, so the crystal may be unstable against one.", "The values with spin–orbit coupling rest on a further run, with no atom moved. All the others leave it out. In our tests on six compounds, our DFT code and VASP differed by 0.01 eV per atom on average in the coupling's effect on the formation energy.", "The hull is built from a list of measured and predicted phases of these elements, in the same method. Most of those were relaxed by a learned potential and then loosely by DFT, which in a few left the potential's cell as it was.", "In our tests the cohesive energies of 22 transition metals missed by 0.4 eV per atom on average, and a compound carries its elements' errors in proportion.", "A label such as Mo1 counts that element's sites, in the structure's order.", "The formation energy is relative to bcc W, bcc Mo, trigonal Te and trigonal Se.", "Without spin–orbit coupling, a narrow gap in r²SCAN+rVV10 of a compound of Sb, Te, Hg or Tl can be too wide as well as too narrow."], "caution": "Some of these results are doubtful; see the notes after them.", "values": {"formation_energy_eV_per_atom": -0.462, "energy_above_hull_meV_per_atom": 33, "cohesive_energy_eV_per_atom": 4.4, "band_gap_eV": 0.51, "gap_is_direct": true, "least_direct_gap_eV": 0.51, "density_g_per_cm3": 7.8, "volume_Å3_per_atom": 23.03, "magnetic_order": "none", "formation_energy_with_spin_orbit_eV_per_atom": -0.451, "band_gap_with_spin_orbit_eV": 0.43, "least_direct_gap_with_spin_orbit_eV": 0.43, "dimensions_of_bonding": 2, "is_polar": true, "nearest_neighbours_Å": {"Mo–Se": 2.55, "W–Se": 2.56, "Mo–Te": 2.7}, "neighbours": {"W": "6 Se at 2.56 Å and 6 W at 3.41 Å [WSe₆ trigonal prism]", "Mo1 and Mo3": "6 Te at 2.70 Å [MoTe₆ trigonal prism]", "Mo2": "6 Se at 2.55 Å [MoSe₆ trigonal prism]", "Te1, Te2, Te3 and Te4": "3 Mo at 2.70 Å", "Se1 and Se2": "3 Mo at 2.55 Å", "Se3 and Se4": "3 W at 2.56 Å"}, "shortest_distances_of_other_pairs_Å": {"Mo–Mo": 3.41}, "lowest_mixture_of_other_formulas": [{"formula": "MoTe2", "space_group": "P6_3/mmc", "share_of_atoms": 0.5, "formation_energy_eV_per_atom": -0.306, "structure_is_from": "the Materials Project"}, {"formula": "WMoSe4", "space_group": "P-6m2", "share_of_atoms": 0.5, "formation_energy_eV_per_atom": -0.685, "structure_is_from": "the Materials Project"}], "energy_above_that_mixture_meV_per_atom": 33}, "structure": {"cell": {"a": 3.415, "c": 27.369}, "sites": [["W", "1a", 0, 0, 0], ["Mo", "1a", 0, 0, 0.4856], ["Mo", "1b", "1/3", "2/3", 0.2362], ["Mo", "1b", "1/3", "2/3", 0.7497], ["Te", "1a", 0, 0, 0.6823], ["Te", "1a", 0, 0, 0.817], ["Te", "1b", "1/3", "2/3", 0.4182], ["Te", "1b", "1/3", "2/3", 0.5529], ["Se", "1a", 0, 0, 0.1769], ["Se", "1a", 0, 0, 0.2955], ["Se", "1b", "1/3", "2/3", 0.0594], ["Se", "1b", "1/3", "2/3", 0.9406]], "relaxed_in": "r²SCAN+rVV10", "before_relaxation": {"source": "a calculated one from the Alexandria database", "space_group": "P3m1", "cell": {"a": 3.432, "c": 29.186}, "sites": [["W", "1a", 0, 0, 0], ["Mo", "1a", 0, 0, 0.4897], ["Mo", "1b", "1/3", "2/3", 0.2399], ["Mo", "1b", "1/3", "2/3", 0.7497], ["Te", "1a", 0, 0, 0.686], ["Te", "1a", 0, 0, 0.8134], ["Te", "1b", "1/3", "2/3", 0.426], ["Te", "1b", "1/3", "2/3", 0.5534], ["Se", "1a", 0, 0, 0.1838], ["Se", "1a", 0, 0, 0.296], ["Se", "1b", "1/3", "2/3", 0.0563], ["Se", "1b", "1/3", "2/3", 0.9437]]}}, "notes_on_the_results": {"notes": ["With a gap as narrow as this crystal's, r²SCAN+rVV10 can put the wrong valley lowest, as it does in Ge.", "Through its 6 Se, W shares edges with 6 W. Through their 6 Te, Mo1 and Mo3 each share edges with 6 Mo. Through its 6 Se, Mo2 shares edges with 6 Mo.", "The strongest bonds, judged by their lengths, form layers, and the shortest contact between those is Se–Se at 3.77 Å.", "Another structure of this formula, one from the Materials Project in space group P3m1 too but with its atoms arranged differently, lies 20 meV per atom above the crystal.", "No moments survive from a start with parallel spins.", "The band gap is direct, at K.", "Spin–orbit coupling changes the gap by at most a third, and on average narrows the direct gaps by under a third of the least one, so the bands are taken not to be inverted by it."]}, "run_times": {"relaxation_and_ground_state": ["The learned potential PET-MAD, first guess at the structure, which DFT may not use (12 atoms): 10 s on 4 vCPUs (Intel Xeon).", "Our DFT code, r²SCAN+rVV10 single point, 2 runs (12 atoms): 12 s (64 k-points) and 23 s (49 k-points, spin-polarised) on 4 vCPUs (AMD EPYC).", "Our DFT code, r²SCAN+rVV10 single point (12 atoms, 288 k-points): 13 s on 16 vCPUs (AMD EPYC).", "Our DFT code, r²SCAN+rVV10 relaxation, 3 runs (12 atoms): from 8 s (144 k-points, 2 steps) to 14 s (81 k-points, 7 steps) on 16 vCPUs (AMD EPYC), summing to 33 s.", "Our DFT code, r²SCAN+rVV10 single point with band energies, 2 runs (12 atoms, 144 k-points): 13 s (bands at 24 k-points) and 16 s (bands at 65 k-points) on 16 vCPUs (AMD EPYC).", "Our DFT code, r²SCAN+rVV10+SOC single point with band energies, 2 runs (12 atoms, 64 k-points): 23 s (bands at 8 k-points) and 25 s (with a search for the band edges over many further k-points) on 16 vCPUs (AMD EPYC).", "Together these used 36 vCPU-minutes."]}}